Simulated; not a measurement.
{"formula": "MgIrIn", "space_group": "Pmmm", "property": "orbital make-up of the electronic states", "method": {"name": "r²SCAN, with Löwdin's projections of the states", "program": "our DFT code", "known_error": "In our tests on 61 crystals, our DFT code and VASP agreed within 0.05 eV on a centre and 1 point on a share nine times in ten, but another choice of orbitals often changes a share by 10 to 60% of itself, and typically moves a centre by 0.1 eV, or by 0.3 for an early metal's d and 0.7 for a metal's p."}, "notes": ["Our DFT code projects the states on free atoms' orbitals, made orthogonal by Löwdin's method, and our own script averages over energy, so counts and shares are approximate.", "A shell's centre is the mean energy of the middle 80% of its filled states, over all its element's atoms, and its marks are the means around their 10% and 90% points. Its count includes its share of the bonds, so a formally empty shell has one too.", "Energies are from the Fermi level, and states are counted down to −12 eV, or −17 for In 5s and In 5p. A shell may have gaps between its marks, so its centre is a mean and needn't be a level. Weight in a distant band can pull a mark far out, and the centre too.", "Densities of states are of both spins, and are converged to about 5%, except beside narrow peaks and in dips. Those at the Fermi level are averaged over about 0.1 eV, so beside a steep edge they take in its tail.", "The rest of the states lies in shells that aren't named, such as most elements' outer s, or in no orbital, as between the atoms. Most metals' empty p shells aren't projected on, so their neighbours' counts and shares take in part of that weight.", "These states are calculated without spin–orbit coupling, which would split In 5p and Ir 5d."], "caution": "The crystal's structure or ground state is in some doubt; see the notes after the results.", "values": {"filled_shells": {"Ir 5d": {"electrons_per_atom": 8.4, "centre_eV": -2.65, "lower_mark_eV": -4.3, "upper_mark_eV": -1.1}, "In 5s": {"electrons_per_atom": 1.2, "centre_eV": -6.37, "lower_mark_eV": -8.7, "upper_mark_eV": -3.0}, "In 5p": {"electrons_per_atom": 2.3, "centre_eV": -3.58, "lower_mark_eV": -6.9, "upper_mark_eV": -0.9}}, "states_at_the_fermi_level_per_eV_per_atom": 0.3, "mean_states_per_eV_per_atom_in_ranges_from_the_fermi_level": {"−1.5 to 0 eV": 0.47, "−0.3 to 0 eV": 0.32, "0 to 0.3 eV": 0.29, "0 to 1.5 eV": 0.33}, "shares_at_the_fermi_level_percent": {"Ir 5d": 38, "In 5p": 29, "In 5s": 2, "the rest": 31}, "states_at_the_fermi_level_per_eV_per_atom_of_its_element": {"Ir 5d": 0.34, "In 5s": 0.02, "In 5p": 0.26}}, "structure": {"cell": {"a": 2.974, "b": 4.538, "c": 4.544}, "sites": [["Mg", "1a", 0, 0, 0], ["Ir", "1f", 0.5, 0.5, 0], ["In", "1g", 0, 0.5, 0.5]], "relaxed_in": "r²SCAN", "starting_structure": "a calculated one from the Alexandria database"}, "ground_state": {"method": "r²SCAN", "program": "our DFT code", "energy_above_hull_meV_per_atom": 23, "magnetic_order": "none"}, "notes_on_the_results": {"notes": ["Within 1.5 eV of the Fermi level the density of states, per eV and atom and averaged over about 0.1 eV, is highest (0.76) at −1.05 eV. Within 1.5 eV of the Fermi level it is lowest (0.25) at +0.60 eV.", "The remaining notes are on the crystal's structure and ground state.", "The crystal lies 23 meV per atom above another structure of this formula, one built by analogy with a form of MgRhIn, in space group P4_2/mmc."]}, "run_times": {"this_property": ["Our DFT code, r²SCAN single point with density of states (3 atoms, 768 k-points, 4,950-point k-mesh for the density of states): 63 s on 4 vCPUs (Intel Xeon)."]}}